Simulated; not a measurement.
{"material": "Zr₃Ir on GaN(0001)", "family": "contacts to nitride semiconductors", "design": {"semiconductor": "GaN", "face": "(0001)", "contact": "Zr3Ir"}, "name": "Zr₃Ir on GaN(0001)", "semiconductor": "GaN", "semiconductor_face": "(0001)", "contact": "Zr3Ir", "contact_structure": "relaxed from COD 2020030", "contact_space_group": "I-42m", "spin": "none, so any magnetic order is left out", "terminating_element": null, "segregated_element": null, "method": "Periodic cells of alternating semiconductor and contact, each with two interfaces and its own orientation of the contact, which takes the strain. The learned potential PET-MAD chose each cell's endings and arrangement. Our DFT code then relaxed all but the semiconductor's middle in r²SCAN (PAW, 480 eV). A barrier joins r²SCAN's Fermi level to the bulk's HSE06 band edges through the electrostatic potential in that middle, with spin–orbit coupling in the valence edge. It is the named face's, and the interface energy is the mean of that face's and the opposite one's. The interface energy is against the bulk semiconductor and the strained contact, whose strain energy is the learned potential's, at the chemical potentials given, which are in the middle of any range that is left free, and against the pure element for any added atoms. That with no reservoir has each cell at the potentials that favour it least, of those that the two crystals allow. A relaxation has settled once its forces are under 0.12 eV/Å and the next step promises under 0.03 eV, or once they are under 0.35 eV/Å and two steps have gained under 0.03 eV.", "check_against_measurements": {"summary": "This method failed its comparison with measurements on such contacts. Against published electron barriers of 13 contacts on GaN and AlN, it was 1.16 eV off (root mean square), though studies of n-type and p-type layers differ by more than that among themselves. Within one study, the difference between two contacts was 1.00 eV off, which is worse than the 0.42 eV of predicting none. AlGaN₂, BN, most compounds and interface energies are unchecked. That comparison came before the search was made to favour stoichiometric faces, and a rerun of most of its cases was still worse than predicting none. The calculated gaps of GaN and AlN are 3.15 and 5.61 eV, against a measured 3.43 (Liu et al., MRS Proceedings) and 6.02 (Physical Review B 82, 075208, 2010). So these values are this method's, and aren't known to be a real contact's.", "properties": {}}, "notes": ["on this polar face the barrier is rough, as the potential's slope in the semiconductor's middle is followed in a straight line to the face", "every interface is clean and at 0 K; the search lets the outer 3 to 4 Å of each crystal mix, which for a reactive metal can take up most or all of the contact, as that may be only 11 Å thick", "the search is short and can miss the lowest arrangement, and the barriers have no image lowering or band bending", "the k-mesh is shifted to leave out the zone's centre, so states at a band's very edge aren't sampled; a negative barrier means that the Fermi level lies in the band, and its size is rough", "VASP supplied the band edges' small steps from the k-mesh to the true extrema, and the spin–orbit shift", "in choosing the cells, any more or less N than a stoichiometric face has was priced at whichever end of the semiconductor's range of chemical potentials favours it least", "the search could add or remove outer atoms, so the element that meets the contact needn't be the one that usually ends this face"], "caution": "Some of these results are doubtful; see the notes after them.", "electron_barrier_eV": 1.51, "hole_barrier_eV": 1.64, "hse06_band_gap_eV": 3.15, "interface_energy_J_per_m2": -0.94, "interface_energy_with_no_reservoir_J_per_m2": 0.19, "values_are": "means over the cells", "cells_without_a_result": 0, "barrier_standard_error_eV": 0.27, "barrier_standard_error_is": "from the 0.27 eV by which such a contact's cells usually scatter", "chemical_potentials_against_the_elements_eV": {"Ga": -0.65, "N": -0.65, "Zr": -0.39, "Ir": -1.16}, "cells": [{"contact_face": "(110)", "contact_strains_percent": [4.7, -3.5], "area_angstrom2": 44.0, "formula": "Ga39Ir8N45Zr30", "electron_barrier_eV": 1.51, "hole_barrier_eV": 1.64, "interface_energy_J_per_m2": -0.94, "rough_electron_barrier_at_the_opposite_face_eV": -0.82, "k_mesh": [6, 4, 1], "largest_force_eV_per_angstrom": 0.033, "relaxation_settled": true, "thickest_mixed_layer_angstrom": 1.8, "contact_atoms": 38, "contact_atoms_over_3.6_angstrom_from_the_semiconductors": 23, "structure_from_the_learned_potential": {"lattice_angstrom": [[0.0, 5.523, 0.0], [-7.971, -2.761, 0.0], [1.861, 3.058, 39.255]], "species": ["Zr", "Zr", "Zr", "Ir", "Ir", "Zr", "Zr", "Zr", "Zr", "Zr", "N", "N", "N", "N", "N", "Zr", "Ga", "Ga", "Ga", "Ga", "N", "N", "N", "N", "N", "Ga", "Ga", "Ga", "Ga", "Ga", "N", "N", "N", "N", "N", "Ga", "Ga", "Ga", "Ga", "Ga", "N", "N", "N", "N", "N", "Ga", "Ga", "Ga", "Ga", "Ga", "N", "N", "N", "N", "N", "Ga", "Ga", "Ga", "Ga", "Ga", "N", "N", "N", "N", "N", "Ga", "Ga", "Ga", "Ga", "Ga", "N", "N", "N", "N", "N", "Ga", "Ga", "Ga", "Ga", "Ga", "Ga", "Ga", "Ga", "N", "N", "N", "N", "N", "Ga", "Ga", "Zr", "N", "N", "N", "N", "N", "Zr", "Zr", "Zr", "Zr", "Zr", "Ir", "Ir", "Zr", "Zr", "Zr", "Zr", "Zr", "Zr", "Ir", "Ir", "Zr", "Zr", "Zr", "Zr", "Zr", "Zr", "Ir", "Ir", "Zr", "Zr", "Zr"], "cartesian_positions_angstrom": [[-6.37, 0.762, -15.475], [-3.556, 2.178, -15.223], [-1.209, 4.934, -15.222], [-4.061, -0.597, -14.69], [-0.71, 2.163, -14.683], [-6.374, -2.055, -13.74], [-4.817, 0.898, -12.576], [-7.926, 0.896, -12.576], [-3.11, 3.616, -12.541], [-1.664, 0.854, -12.539], [-4.616, 2.822, -10.908], [-0.157, 0.064, -10.908], [-6.372, 0.024, -10.825], [-3.198, -0.001, -10.826], [-1.574, 2.76, -10.826], [-6.372, 1.997, -10.125], [-7.959, -0.898, -10.096], [-4.781, -0.899, -10.097], [-3.143, 1.834, -10.04], [-1.628, 4.594, -10.04], [-4.784, -0.924, -8.167], [-7.961, -0.924, -8.167], [-3.178, 1.84, -8.136], [-1.597, 4.602, -8.136], [-6.373, 1.852, -8.043], [-6.373, -0.012, -7.442], [-1.581, 2.761, -7.451], [-3.194, -0.001, -7.451], [-4.757, 2.775, -7.422], [-0.018, 0.014, -7.422], [-6.376, -0.01, -5.523], [-3.19, -0.0, -5.533], [-4.771, 2.768, -5.513], [-0.008, 0.006, -5.513], [-1.59, 2.762, -5.533], [0.001, 1.845, -4.844], [-4.78, -0.916, -4.844], [-6.375, 1.84, -4.858], [-1.597, 4.602, -4.849], [-3.181, 1.84, -4.849], [0.0, 1.841, -2.917], [-4.783, -0.92, -2.917], [-6.377, 1.841, -2.917], [-1.594, 4.602, -2.917], [-3.188, 1.841, -2.917], [-6.377, 0.0, -2.277], [-3.188, 0.0, -2.277], [-4.783, 2.761, -2.277], [0.0, 0.0, -2.277], [-1.594, 2.761, -2.277], [-6.377, 0.0, -0.32], [-3.188, 0.0, -0.32], [-4.783, 2.761, -0.32], [0.0, 0.0, -0.32], [-1.594, 2.761, -0.32], [0.0, 1.841, 0.32], [-4.783, -0.92, 0.32], [-6.377, 1.841, 0.32], [-1.594, 4.602, 0.32], [-3.188, 1.841, 0.32], [0.0, 1.841, 2.277], [-4.783, -0.92, 2.277], [-6.377, 1.841, 2.277], [-1.594, 4.602, 2.277], [-3.188, 1.841, 2.277], [-6.377, 0.0, 2.917], [-3.188, 0.0, 2.917], [-4.783, 2.761, 2.917], [0.0, 0.0, 2.917], [-1.594, 2.761, 2.917], [-6.392, -0.002, 4.878], [-3.178, 0.004, 4.895], [-4.788, 2.764, 4.884], [0.007, -0.003, 4.877], [-1.595, 2.756, 4.879], [-0.008, 1.83, 5.51], [-4.795, -0.906, 5.48], [-6.376, 1.831, 5.509], [-1.571, 4.591, 5.491], [-3.194, 1.857, 5.501], [-3.112, -0.019, 7.96], [-6.502, -0.068, 8.207], [-4.817, 2.851, 8.124], [-1.54, 4.572, 7.464], [-0.057, 1.798, 7.474], [-4.79, -0.87, 7.444], [-3.196, 1.867, 7.487], [-6.392, 1.827, 7.476], [-7.949, -2.781, 8.162], [-1.606, 2.765, 8.149], [-4.859, 0.882, 10.112], [-7.834, -2.743, 10.154], [-1.529, 2.854, 10.133], [-3.03, 0.015, 9.96], [-5.969, 0.12, 11.924], [-4.516, 2.457, 11.396], [-7.878, 0.982, 11.233], [-1.522, 0.994, 11.06], [-6.217, -1.845, 11.282], [-3.02, 3.824, 11.29], [-4.529, 1.202, 13.076], [-6.835, 2.62, 13.826], [-2.006, 2.493, 13.72], [-7.262, -0.26, 14.082], [-1.625, -0.281, 14.015], [-4.434, 3.821, 14.854], [-4.521, 1.06, 16.189], [-1.638, 2.475, 16.382], [-7.379, 2.487, 16.425], [-2.155, -0.267, 16.901], [-6.872, -0.259, 16.911], [-4.504, 3.812, 17.791], [-1.227, 3.985, 19.117], [0.185, 1.224, 19.144], [-6.01, 1.225, 19.181], [-3.0, 1.212, 19.164], [-4.502, 3.806, 20.66], [-2.175, -0.246, 21.371], [-6.834, -0.248, 21.384], [-1.661, 2.487, 21.855], [-7.35, 2.484, 21.863], [-4.505, 1.076, 22.353]]}, "structure_relaxed_in_r2scan": {"lattice_angstrom": [[0.0, 5.523, 0.0], [-7.971, -2.761, 0.0], [1.926, 3.024, 39.207]], "species": ["Zr", "Zr", "Zr", "Ir", "Ir", "Zr", "Zr", "Zr", "Zr", "Zr", "N", "N", "N", "N", "N", "Zr", "Ga", "Ga", "Ga", "Ga", "N", "N", "N", "N", "N", "Ga", "Ga", "Ga", "Ga", "Ga", "N", "N", "N", "N", "N", "Ga", "Ga", "Ga", "Ga", "Ga", "N", "N", "N", "N", "N", "Ga", "Ga", "Ga", "Ga", "Ga", "N", "N", "N", "N", "N", "Ga", "Ga", "Ga", "Ga", "Ga", "N", "N", "N", "N", "N", "Ga", "Ga", "Ga", "Ga", "Ga", "N", "N", "N", "N", "N", "Ga", "Ga", "Ga", "Ga", "Ga", "Ga", "Ga", "Ga", "N", "N", "N", "N", "N", "Ga", "Ga", "Zr", "N", "N", "N", "N", "N", "Zr", "Zr", "Zr", "Zr", "Zr", "Ir", "Ir", "Zr", "Zr", "Zr", "Zr", "Zr", "Zr", "Ir", "Ir", "Zr", "Zr", "Zr", "Zr", "Zr", "Zr", "Ir", "Ir", "Zr", "Zr", "Zr"], "cartesian_positions_angstrom": [[-6.369, 0.824, -15.533], [-3.563, 2.185, -15.216], [-1.222, 4.944, -15.212], [-4.04, -0.565, -14.699], [-0.745, 2.205, -14.696], [-6.369, -1.993, -13.854], [-4.813, 0.91, -12.606], [-7.926, 0.907, -12.609], [-3.104, 3.594, -12.559], [-1.677, 0.838, -12.558], [-4.571, 2.826, -10.879], [-0.208, 0.066, -10.875], [-6.377, 0.053, -10.804], [-3.202, 0.026, -10.802], [-1.577, 2.788, -10.805], [-6.374, 2.058, -10.208], [-7.964, -0.883, -10.12], [-4.789, -0.883, -10.12], [-3.126, 1.842, -10.038], [-1.653, 4.603, -10.038], [-4.786, -0.919, -8.148], [-7.966, -0.919, -8.148], [-3.178, 1.838, -8.1], [-1.603, 4.599, -8.1], [-6.376, 1.846, -8.063], [-6.376, -0.002, -7.465], [-1.581, 2.758, -7.454], [-3.2, -0.003, -7.455], [-4.772, 2.771, -7.445], [-0.01, 0.01, -7.445], [-6.377, -0.007, -5.516], [-3.192, -0.001, -5.514], [-4.776, 2.765, -5.509], [-0.006, 0.004, -5.509], [-1.59, 2.76, -5.514], [0.002, 1.842, -4.855], [-4.784, -0.919, -4.855], [-6.377, 1.839, -4.867], [-1.597, 4.602, -4.859], [-3.185, 1.84, -4.859], [0.0, 1.841, -2.917], [-4.783, -0.92, -2.917], [-6.377, 1.841, -2.917], [-1.594, 4.602, -2.917], [-3.188, 1.841, -2.917], [-6.377, 0.0, -2.277], [-3.188, 0.0, -2.277], [-4.783, 2.761, -2.277], [0.0, 0.0, -2.277], [-1.594, 2.761, -2.277], [-6.377, 0.0, -0.32], [-3.188, 0.0, -0.32], [-4.783, 2.761, -0.32], [0.0, 0.0, -0.32], [-1.594, 2.761, -0.32], [0.0, 1.841, 0.32], [-4.783, -0.92, 0.32], [-6.377, 1.841, 0.32], [-1.594, 4.602, 0.32], [-3.188, 1.841, 0.32], [0.0, 1.841, 2.277], [-4.783, -0.92, 2.277], [-6.377, 1.841, 2.277], [-1.594, 4.602, 2.277], [-3.188, 1.841, 2.277], [-6.377, 0.0, 2.917], [-3.188, 0.0, 2.917], [-4.783, 2.761, 2.917], [0.0, 0.0, 2.917], [-1.594, 2.761, 2.917], [-6.387, -0.004, 4.858], [-3.188, 0.004, 4.877], [-4.785, 2.767, 4.857], [-0.005, 0.009, 4.844], [-1.598, 2.762, 4.86], [-0.008, 1.837, 5.52], [-4.799, -0.917, 5.526], [-6.384, 1.844, 5.494], [-1.575, 4.599, 5.501], [-3.198, 1.858, 5.524], [-3.133, -0.031, 7.982], [-6.488, 0.015, 8.202], [-4.856, 2.774, 8.212], [-1.538, 4.581, 7.453], [-0.041, 1.818, 7.465], [-4.795, -0.909, 7.476], [-3.195, 1.855, 7.482], [-6.414, 1.85, 7.402], [-7.93, -2.763, 8.148], [-1.601, 2.763, 8.136], [-4.859, 0.61, 10.293], [-7.773, -2.737, 10.162], [-1.496, 2.791, 10.117], [-2.973, -0.105, 9.948], [-6.178, -0.002, 12.084], [-4.447, 2.258, 11.448], [-7.888, 0.946, 11.187], [-1.55, 0.922, 10.982], [-6.145, -1.994, 11.394], [-3.024, 3.735, 11.378], [-4.406, 1.066, 13.156], [-6.72, 2.553, 13.938], [-1.937, 2.447, 13.711], [-7.173, -0.29, 14.069], [-1.517, -0.302, 14.034], [-4.29, 3.766, 14.856], [-4.441, 1.076, 16.169], [-1.56, 2.433, 16.394], [-7.289, 2.446, 16.491], [-2.067, -0.273, 16.888], [-6.758, -0.277, 16.949], [-4.416, 3.812, 17.795], [-1.144, 3.918, 19.094], [0.213, 1.167, 19.122], [-5.956, 1.19, 19.17], [-2.924, 1.172, 19.135], [-4.462, 3.797, 20.623], [-2.094, -0.274, 21.34], [-6.791, -0.272, 21.347], [-1.648, 2.488, 21.815], [-7.266, 2.485, 21.822], [-4.454, 1.101, 22.265]]}}], "notes_on_the_results": {"notes": ["in cell 1 the two interfaces together hold much more N than the semiconductor's formula gives, as the search could add and remove atoms; a real contact with less N to draw on could have another barrier", "in its cell the two crystals have mixed, so the interface isn't abrupt: the barrier there is that of the mixed layer found, and not of the contact's own crystal and face, and the interface energy includes the heat of that reaction, as far as this thin cell and short search let it go", "the search could add or remove atoms at the chemical potentials given, as if from a reservoir, and the interface energy includes what that gained; had the two crystals been their only source, with pure elements left over, the same cells would give 0.19 J/m², or less if those elements reacted in turn"]}, "run_times": ["structure search with the learned potential PET-MAD, 2 runs (122 to 187 atoms): 738 to 965 s each on 16 vCPUs (AMD EPYC).", "r²SCAN relaxation in our DFT code (122 atoms): 845 s on 16 vCPUs (Intel Xeon).", "r²SCAN single point in our DFT code (122 atoms): 659 s on 16 vCPUs (AMD EPYC)."]}